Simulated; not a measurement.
{"formula": "Y2MnS4", "space_group": "Fd-3m", "property": "lattice thermal conductivity", "of": {"temperature_K": 600}, "method": {"name": "the phonons' Boltzmann equation with three-phonon, four-phonon and isotope scattering but none by spins, and wave-like tunnelling between branches, on forces from r²SCAN", "program": "The DFT code, phono3py 4.13 and FourPhonon 1.3, with our own scripts for the force constants", "known_error": "In our test of r²SCAN near 300 K on 44 crystals that are bonded in three dimensions, it lay typically 13% above single crystals' measured values and 50% above polycrystals', and one in ten was off by a factor of 2. None of those was a metal or a magnet, or held hydrogen."}, "notes": ["The crystal is taken as perfectly ordered, and any mixing of its elements on one kind of site, as in a solid solution, would usually lower the conductivity, and greatly if their masses differ widely.", "The conductivity is a mean over directions, for the perfect lattice as it is at 0 K, whether or not that survives to this temperature.", "The force constants were fitted to the forces in 22 randomly displaced supercells, with Born charges found by perturbation theory with PBEsol+U, on the crystal as relaxed in that, with a U of 3.9 eV on Mn.", "The strongest bonds set the cubic forces' share, which says little of a loosely held atom.", "The carriers' medians are weighted by the heat that each mode carries, and that of the free path needn't be the product of the other two. These medians follow whichever modes still carry the heat, so more scattering can raise them.", "Branches are counted from the lowest at each wavevector.", "The phonons' mesh has 729 wavevectors, and a listed mode's share of the heat is that of all its equivalent wavevectors together. The modes nearest Γ also stand for the longer waves that the mesh misses, so their shares, and those of the lowest frequencies, depend on the mesh.", "Tunnelling between branches is in the conductivity, and is left out of the shares of the heat and of the medians.", "The heat capacity and the diffusivity too are the vibrations' alone.", "Wavevectors q are in the reciprocal axes of the conventional cell.", "The remaining notes are on the crystal's structure and ground state.", "r²SCAN can choose the wrong magnetic order, or give one to a crystal that really has none."], "caution": "The crystal's structure or ground state is in some doubt; see the notes after the results.", "values": {"conductivity_W_per_m_K": 3.5, "isotopically_pure_conductivity_W_per_m_K": 3.5, "conductivity_in_100_nm_grains_W_per_m_K": 2.1, "frequency_below_which_heat_is_carried_in_100_nm_grains_cm-1": {"50%": 54, "90%": 136}, "percent_of_heat_by_the_lowest_three_branches_in_100_nm_grains": 65, "lattice_thermal_diffusivity_mm2_per_s": 2.1, "isochoric_heat_capacity_MJ_per_m3_K": 1.67, "heat_carriers": {"median_free_path_nm": 60, "median_speed_km_per_s": 2.6, "median_lifetime_ps": 24, "percent_of_heat_capacity_that_carries_half_the_heat": 0.47}, "frequency_below_which_heat_is_carried_cm-1": {"50%": 34, "90%": 99}, "percent_of_heat_by_frequency_cm-1": {"0 to 20": 21, "20 to 40": 32, "40 to 60": 22, "60 to 80": 9, "80 to 100": 7, "100 to 120": 2, "120 to 140": 1, "140 to 160": 1, "over 160": 5}, "percent_of_heat_by_branch": {"1": 25, "2": 33, "3": 20, "4": 2, "5": 2, "6": 7, "7 to 42": 11}, "modes_that_carry_the_most_heat": [{"branch": 3, "at": "q = (1/9, 1/9, 1/9)", "equivalent_wavevectors": 8, "frequency_cm-1": 32, "speed_km_per_s": 5.5, "lifetime_ps": 45, "percent_of_heat": 10.0}, {"branch": 1, "at": "q = (1/9, 1/9, 1/9)", "equivalent_wavevectors": 8, "frequency_cm-1": 15, "speed_km_per_s": 2.5, "lifetime_ps": 120, "percent_of_heat": 5.5}, {"branch": 2, "at": "q = (1/9, 1/9, 1/9)", "equivalent_wavevectors": 8, "frequency_cm-1": 15, "speed_km_per_s": 2.5, "lifetime_ps": 120, "percent_of_heat": 5.5}, {"branch": 2, "at": "q = (2/9, 0, 0)", "equivalent_wavevectors": 6, "frequency_cm-1": 20, "speed_km_per_s": 2.9, "lifetime_ps": 120, "percent_of_heat": 5.0}, {"branch": 1, "at": "q = (2/9, 0, 0)", "equivalent_wavevectors": 6, "frequency_cm-1": 20, "speed_km_per_s": 2.9, "lifetime_ps": 120, "percent_of_heat": 5.0}, {"branch": 2, "at": "q = (2/9, 2/9, 0)", "equivalent_wavevectors": 12, "frequency_cm-1": 28, "speed_km_per_s": 2.9, "lifetime_ps": 60, "percent_of_heat": 4.3}, {"branch": 2, "at": "q = (1/3, 1/9, 1/9)", "equivalent_wavevectors": 24, "frequency_cm-1": 31, "speed_km_per_s": 2.5, "lifetime_ps": 37, "percent_of_heat": 3.8}, {"branch": 1, "at": "q = (1/3, 1/9, 1/9)", "equivalent_wavevectors": 24, "frequency_cm-1": 30, "speed_km_per_s": 2.8, "lifetime_ps": 30, "percent_of_heat": 3.7}], "heat_capacity_weighted_anharmonic_linewidth_percent_of_frequency": 3.3, "cubic_forces_at_classical_thermal_displacements_percent_of_harmonic": 27, "four_phonon_percent_of_heat_carrying_phonons_scattering": 14, "tunnelling_percent_of_conductivity": 7}, "structure": {"origin_choice": 2, "cell": {"a": 11.09}, "sites": [["Y", "16c", 0, 0, 0], ["Mn", "8b", 0.375, 0.375, 0.375], ["S", "32e", 0.2466, 0.2466, 0.2466]], "relaxed_in": "r²SCAN", "starting_structure": "a calculated one from the Alexandria database"}, "ground_state": {"method": "r²SCAN", "program": "dft", "energy_above_hull_meV_per_atom": 21, "magnetic_order": "antiferromagnetic"}, "notes_on_the_results": {"notes": ["The forces are those of the antiferromagnetic state that was calculated, at 0 K. Its spins then have less symmetry than the crystal, so the fit averages the force constants over their domains, and misses the harmonic forces by 0.9%. Heat that the spins carry is left out, and so is their scattering of phonons. That scattering would lower the lattice's part, above all where the spins are disordered. In our test at 300 K, MnF₂, MnO and MnTe, and NiO and Fe₂O₃ with a U, came out at 0.7 to 1.4 times their measured conductivities, but Cr₂O₃ at 3.4 times.", "The conductivity would be 16% higher without four-phonon scattering, and unchanged in the relaxation-time approximation.", "Our own correction for the longest sound waves, which phono3py's mesh samples poorly, gives 15% of the conductivity.", "The grains' walls are taken to scatter every phonon. The conductivity in grains includes 0.25 W/(m K) of tunnelling, which was calculated again with the walls' scattering added to the modes' widths.", "Tunnelling isn't calculated again for the mean values without four-phonon scattering and with one isotope of each element, but is held at 0.26 W/(m K).", "By the fitted force constants, the lowest optical mode at Γ is 61 cm⁻¹, with 76% of its kinetic energy on Y and 24% on S; and the lowest mode of the waves that double the cell, at L, is 50 cm⁻¹, moving the atoms mostly across the wavevector, with 60% of its kinetic energy on Y and 32% on S. A mode can be low because its atoms are heavy, so these shares needn't show which atom is held most loosely.", "A separate calculation of its harmonic spectrum, by frozen waves, found no imaginary mode at its own wavevectors.", "The remaining notes are on the crystal's structure and ground state.", "Without a U, the gap in r²SCAN of a compound with moments on an open d shell can be several times too narrow."]}, "run_times": {"this_property": ["Drawing of randomly displaced supercells: 1 s on 4 vCPUs (AMD EPYC).", "r²SCAN single point, 26 runs (spin-polarised): from 27 s (84 atoms, 4 k-points) to 2.5 min (140 atoms, 2×2×2 k-mesh) on 16 vCPUs (AMD EPYC), summing to 25 min.", "PBEsol+U single point (28 atoms, 18 k-points, spin-polarised): 26 s on 4 vCPUs (AMD EPYC).", "PBEsol+U single point (28 atoms, 64 k-points, spin-polarised): 21 s on 16 vCPUs (AMD EPYC).", "PBEsol+U relaxation (28 atoms, 18 k-points, spin-polarised, 5 steps): 19 s on 16 vCPUs (AMD EPYC).", "PBEsol+U single point with band energies, 2 runs (28 atoms, 64 k-points, spin-polarised): 21 s (bands at 4 k-points) and 41 s (bands at 42 k-points) on 16 vCPUs (AMD EPYC).", "PBEsol+U DFPT permittivity and Born charges with their ground state (28 atoms, 36 k-points, further k-points of its own for the field's response, spin-polarised): 2.4 min on 16 vCPUs (AMD EPYC).", "phono3py and FourPhonon, phonon Boltzmann transport with three-phonon scattering and randomly sampled four-phonon processes, after a fit of force constants to given forces (14 atoms, 729 three-phonon q-points): 83 s on 16 vCPUs (AMD EPYC).", "Together these used 8.2 vCPU-hours."]}}